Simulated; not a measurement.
{"step": "CHCHNH2* → CHCHNH* + H*", "face": "CoSi₂(110)", "about": "Part of a network of reactions for the thermal atomic layer deposition of CoSi2 on itself. The slab was cut from the crystal at rev-vdW-DF2's lattice (a = 5.349 Å), and is 7.6 Å thick, with its lowest 60% of atoms held and Co and Si outermost. In rev-vdW-DF2 its surface energy is 16% above that of the lowest face that was tried, (111), at chemical potentials midway between those of the film's equilibria with its two neighbouring solids. In rev-vdW-DF2's tests of this slab with Cl, CO and an adatom, a finer k-mesh than the energies' moved an energy of adsorption by up to 0.03 eV (1.8%), a wider cell (where the site was the same) by 0.02 eV (1.3%), and more held layers by 0.03 eV (1.8%), where the percentages are of those energies' mean size.", "method": "Plane-wave PAW DFT in our DFT code. rev-vdW-DF2 made the structures and vibrations, from starts that learned potentials proposed, and r²SCAN+rVV10, optB88-vdW and RPBE are single points on those structures. optB88-vdW is close kin to rev-vdW-DF2, so their agreement shows little, and RPBE has no dispersion, so it binds large fragments too weakly. A star marks what is adsorbed. Each fragment is alone in its cell on a clean face, where a film that grows is crowded and rough. Energies are electronic, with no zero-point energy unless they say so. The slab is Co30Si60, with its lowest 54 atoms held, in a cell of 1.21 nm² by 25 Å, with a dipole correction. Its k-mesh is 2×2 shifted for structures and 3×3 shifted for energies, which are extrapolated from a Gaussian smearing of 0.2 eV. Each energy had a search for lower electronic states. rev-vdW-DF2's also tested for a magnet, and the other methods have spin only where it found one. Wavenumbers are with the slab held still, so by the reduced mass the stretch of a bond to one of its atoms is too low, by up to about half where that atom is much the lighter. Reactants and products are each at their lowest found, and apart, from runs that aren't among those timed here. Atoms count as bonded within 1.22 times the sum of their covalent radii plus 0.1 Å, and hollows of different stacking aren't told apart.", "search": "The learned potential PET-MAD began 18 scans and 40 guesses with the bonds half made, and refined the lowest, which it also tried at 24 other places. Another learned potential climbed from 32 copies of the lowest tops. DFT tried 3 of the lowest paths, and a lower one may exist. Moves between sites and conformers are taken to be faster than the step. One calculator jumped between all these structures, which is the likely cause of any warning on its trajectory's energy.", "known_errors": ["Against 15 barriers of small molecules on Ru, Rh, Ir and NiAl, derived from measurements (three are those of functionals that match molecular beams, one of them RPBE), the mean absolute error was 0.41 eV (46% of the mean size) in rev-vdW-DF2, 0.50 (55%) in r²SCAN+rVV10, 0.35 (39%) in optB88-vdW and 0.16 (18%) in RPBE. On average rev-vdW-DF2 put the 7 from the gas 0.56 eV (77%) too low, the 5 splittings on the surface 0.29 eV (31%) too low and the 3 recombinations 0.28 eV (22%) too high. In rev-vdW-DF2, 29 differences between them of over 0.2 eV (0.87 on average) were 58% off, and 86% had the right sign. So rev-vdW-DF2 missed our pass mark (0.2 eV and 25%, with differences under 50% off and 85% right in sign). RPBE met it. Trends between faces are barely tested. No measured case had a halogen, a precursor or a large ligand, or was on Mo or a silicide.", "A random 162 steps were searched again on PET-MAD alone, about three times as hard and from another seed. In rev-vdW-DF2 its top was over 0.1 eV lower (about 14% of a typical barrier) in 24, and that much higher in 11. Only 10 of the lower ones were converged saddles that lead to the products, and those were at most 0.5 eV lower.", "As a test of the program alone, VASP made r²SCAN+rVV10 single points on the same structures for 1099 steps of smaller fragments without spin. Its barriers differed from our DFT code's by a mean 0.004 eV (0.6% of their mean size), and by at most 0.03."], "outcome": "The top is a saddle that was converged on DFT's forces, with a negative curvature along its mode. DFT relaxations from its two sides gave the structures before and after it. Those could stop at 0.05 eV/Å, so either may be a shelf and no true minimum.", "top_above_the_reactants_eV": {"rev-vdW-DF2": 0.96, "r²SCAN+rVV10": 1.09, "optB88-vdW": 0.94, "RPBE": 0.86, "range": "0.23 eV, 24% of their mean size (0.15 eV without RPBE)"}, "reaction_energy_eV": {"rev-vdW-DF2": -0.48, "r²SCAN+rVV10": -0.65, "optB88-vdW": -0.48, "RPBE": -0.39, "range": "0.26 eV, 52% of their mean size (0.17 eV without RPBE)", "signs": "agree"}, "rates": {"about": "By transition-state theory, at kT/h over the highest in free energy of the top and the two sides, with no tunnelling, diffusion or count of equivalent paths. Where two fragments meet, a constant is per site, and is to be multiplied by both coverages. The adsorbate's atoms vibrate harmonically on a rigid slab, with imaginary modes and those under 50 cm⁻¹ raised to that, which understates the entropy of what is loosely bound.", "°C": [200, 300, 400], "forward": {"rev-vdW-DF2_zero_point_change_to_the_top_eV": -0.19, "rev-vdW-DF2_prefactor_over_the_top_at_300_°C_per_s": "2.4e+13", "log10_rate_constant_per_s": {"rev-vdW-DF2": [5.0, 6.6, 7.7], "r²SCAN+rVV10": [3.7, 5.4, 6.7], "optB88-vdW": [5.2, 6.7, 7.8], "RPBE": [6.2, 7.5, 8.4], "range": [2.5, 2.1, 1.7], "range_without_RPBE": [1.5, 1.3, 1.1]}}, "backward": {"rev-vdW-DF2_zero_point_change_to_the_top_eV": -0.06, "rev-vdW-DF2_prefactor_over_the_top_at_300_°C_per_s": "3.0e+13", "log10_rate_constant_per_s": {"rev-vdW-DF2": [-1.3, 1.4, 3.2], "r²SCAN+rVV10": [-4.6, -1.3, 0.9], "optB88-vdW": [-1.2, 1.5, 3.3], "RPBE": [0.7, 3.0, 4.6], "range": [5.3, 4.3, 3.7], "range_without_RPBE": [3.4, 2.8, 2.4]}}}, "in_rev-vdW-DF2": {"apart": {"CHCHNH2*": "C to 1 Co and 1 Si; C to 1 Co; N to 1 Si", "CHCHNH*": "C to 1 Co and 1 Si; C to 1 Co; N to 1 Co and 1 Si", "H*": "H to 1 Co and 1 Si"}, "along_the_path": {"before": {"eV_against_the_top_on_the_structures_mesh": -0.57, "parting_N5–H7_Å": 1.03, "bonded": "C to 1 Si; N to 1 Co"}, "top": {"eV_against_the_top_on_the_structures_mesh": 0.0, "parting_N5–H7_Å": 1.38, "bonded": "C to 1 Co and 1 Si; N to 1 Co; H to 1 Co"}, "after": {"eV_against_the_top_on_the_structures_mesh": -0.67, "parting_N5–H7_Å": 2.35, "bonded": "C to 1 Co and 1 Si; N to 1 Co; H to 1 Co and 1 Si"}}, "at_the_top": {"bonds_to_the_slab_Å": {"C1–Si(s)": [1.86], "C1–Co(s)": [2.3], "N5–Co(s)": [2.01], "H7–Co(s)": [1.62]}, "own_bonds_Å": {"C1–H2": 1.09, "C1–C3": 1.4, "C3–H4": 1.1, "C3–N5": 1.35, "N5–H6": 1.02}, "bader_charge_e": -0.83, "bader_charges_e": {"C1": -0.81, "H2": 0.05, "C3": 0.47, "H4": 0.05, "N5": -1.09, "H6": 0.39, "H7": 0.1}, "work_function_eV": {"clean": 5.09, "with_it": 4.35}, "d_band_centre_of_the_bonded_atoms_when_clean_eV": -1.17, "largest_move_of_a_slab_atom_Å": 0.17, "wavenumbers_cm-1": "1197i 111 176 219 369 416 523 595 699 739 870 895 1036 1167 1240 1322 1449 1530 3031 3080 3435", "structure_Å": "C1 0.00 0.00 1.60; H2 0.36 0.93 2.04; C3 -0.27 -1.05 2.49; H4 -0.36 -0.88 3.57; N5 -0.38 -2.33 2.07; H6 -0.63 -3.02 2.78; H7 0.68 -2.86 1.36; Co(s) -1.60 0.74 0.13; Si(s) 0.27 -0.61 -0.13; Co(s) -0.36 -2.79 0.11"}}, "run_times": ["a search for a fragment's poses with the learned potential PET-MAD (97 atoms): 895 s on 16 vCPUs (Intel Xeon).", "a search for a step's saddles with the learned potential PET-MAD (97 atoms): 1,522 s on 16 vCPUs (Intel Xeon).", "rev-vdW-DF2 search for a saddle and its ends in our DFT code, with the learned potential PET-MAD choosing the steps (97 atoms): 3,251 s on 16 vCPUs (Intel Xeon).", "rev-vdW-DF2 relaxation of a slab in our DFT code (90 atoms): 25 s on 16 vCPUs (AMD EPYC).", "rev-vdW-DF2 single point on a slab in our DFT code, with a search for lower electronic states, 3 runs (90 to 97 atoms): 59 to 532 s each on 16 vCPUs (AMD EPYC, Intel Xeon).", "r²SCAN+rVV10 single point on a slab in our DFT code, with a search for lower electronic states, 2 runs (90 to 97 atoms): 132 to 433 s each on 16 vCPUs (AMD EPYC, Intel Xeon).", "optB88-vdW single point on a slab in our DFT code, with a search for lower electronic states, 2 runs (90 to 97 atoms): 125 to 154 s each on 16 vCPUs (Intel Xeon).", "RPBE single point on a slab in our DFT code, with a search for lower electronic states, 2 runs (90 to 97 atoms): 31 to 38 s each on 16 vCPUs (AMD EPYC).", "searches for saddles and their ends with a learned potential, and not DFT (97 atoms): 15 s on one shared H100.", "rev-vdW-DF2 force constants of an adsorbate by finite differences in our DFT code, 2 runs (97 atoms): 430 to 744 s each on 16 vCPUs (AMD EPYC, Intel Xeon)."]}